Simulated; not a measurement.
{"formula": "As2Te3", "space_group": "C2/m", "property": "relaxed structure and ground state", "method": {"name": "PBE", "program": "dft", "in_general": "The crystal is relaxed with density functional theory in a plane-wave PAW code, using PBE, a GGA functional, with spin. DFT starts from a learned potential's guess (PET-MAD or PET-OMat) where that lies near the starting structure, and from the starting structure too where the guess goes far. A few collinear magnetic orders are tried wherever a moment survives, and the relaxation keeps the starting symmetry unless such an order lowers it. All this is at 0 K, for perfectly ordered crystals, without zero-point energy, spin–orbit coupling, a Hubbard U or long-range dispersion forces.", "caveats": ["Spin–orbit coupling, which is left out, may narrow or close this gap. In our tests on 257 tellurides, pooled over methods from PBE and r²SCAN to hybrids and G₀W₀, it took 0.2 eV off the gap in the median, and up to 0.6."]}, "values": {"volume_Å3_per_atom": 30.85, "density_g_per_cm3": 5.73, "formation_energy_eV_per_atom": -0.015, "band_gap_eV": 0.44, "least_direct_gap_eV": 0.55, "magnetic_order": "none"}, "structure": {"cell": {"a": 15.006, "b": 4.07, "c": 10.154, "beta": 95.67}, "sites": [["As", "4i", 0.1256, 0, 0.438], ["As", "4i", 0.2943, 0, 0.8593], ["Te", "4i", 0.1304, 0, 0.9694], ["Te", "4i", 0.2822, 0, 0.3353], ["Te", "4i", 0.4574, 0, 0.7128]], "relaxed_in": "PBE", "starting_structure": "a measured one from the Crystallography Open Database", "before_relaxation": {"space_group": "C2/m", "cell": {"a": 14.337, "b": 4.015, "c": 9.887, "beta": 95.06}, "sites": [["As", "4i", 0.1129, 0, 0.4404], ["As", "4i", 0.299, 0, 0.8592], ["Te", "4i", 0.1253, 0, 0.9637], ["Te", "4i", 0.278, 0, 0.3406], ["Te", "4i", 0.4711, 0, 0.7116]]}}, "measured": ["Measured at 300 K: a = 14.337 Å, b = 4.015 Å, c = 9.887 Å and β = 95.06° (Morin et al., Inorganic Chemistry 54, 9936, 2015; COD 9017478). The relaxed volume is 8.9% larger. In the measured cell, the relaxed fractional coordinates put every atom within 0.20 Å of its measured place."], "notes_on_the_results": {"notes": ["Relaxed As₂Te₃: space group C2/m, 10 atoms in the primitive cell, 30.85 Å³ per atom, 5.73 g/cm³", "Neighbours: As1 has 3 Te (1 at 2.66 and 2 at 2.77 Å). As2 has 6 Te (1 at 2.80, 2 at 2.84 and 3 at 2.99 Å). Te1 has 3 As (1 at 2.80 and 2 at 2.84 Å). Te2 has 3 As (1 at 2.66 and 2 at 2.99 Å). Te3 has 3 As (2 at 2.77 and 1 at 2.99 Å).", "The strongest bonds, judged by their lengths, form chains, and the shortest contact between those is As–Te at 3.27 Å.", "DFT ends in this structure both from the starting structure and from a learned potential's guess.", "Formation energy: −0.015 eV per atom, from grey As (space group R-3m) and trigonal Te (space group P3_121).", "Magnetism: no moments survive from a start with parallel spins.", "Band gap (PBE): 0.44 eV, indirect, from a point near k = (0.99, 0.18, 0) to the zone-boundary point k = (1, 0, −0.5). The least direct gap is 0.55 eV, at a point near k = (0.08, 0, −0.32). Spin–orbit coupling, which is left out, may narrow or close this gap. In our tests on 257 tellurides, pooled over methods from PBE and r²SCAN to hybrids and G₀W₀, it took 0.2 eV off the gap in the median, and up to 0.6. Here k is in the reciprocal axes of the conventional cell."]}, "run_times": {"this_calculation": ["PBE single point, 2 runs (10 atoms, spin-polarised): 7 s (36 k-points) and 8 s (40 k-points) on 4 vCPUs (AMD EPYC).", "PBE relaxation, 2 runs (10 atoms): 11 s (120 k-points, 5 steps) and 34 s (81 k-points, 10 steps) on 16 vCPUs.", "PBE relaxation, 2 runs (10 atoms): 8 s (36 k-points, 5 steps) and 11 s (40 k-points, 7 steps) on 4 vCPUs (AMD EPYC).", "PBE single point with band energies (10 atoms, 80 k-points, bands at 141 k-points): 14 s on 16 vCPUs (AMD EPYC).", "PBE single point with band energies, 5 runs (10 atoms, 80 k-points): from 9 s (bands at 25 k-points) to 14 s (bands at 78 k-points) on 4 vCPUs (AMD EPYC), summing to 54 s.", "Together these used 22 vCPU-minutes."]}}